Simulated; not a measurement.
{"formula": "Ni3P", "space_group": "I-4", "property": "relaxed structure and ground state", "method": {"name": "BLYP", "program": "dft", "in_general": "The crystal is relaxed with density functional theory in a plane-wave PAW code, using BLYP, a GGA functional, with spin. DFT starts from a learned potential's guess (PET-MAD or PET-OMat) where that lies near the starting structure, and from the starting structure too where the guess goes far. A few collinear magnetic orders are tried wherever a moment survives, and the relaxation keeps the starting symmetry unless such an order lowers it. All this is at 0 K, for perfectly ordered crystals, without zero-point energy, spin–orbit coupling, a Hubbard U or long-range dispersion forces."}, "values": {"volume_Å3_per_atom": 11.61, "density_g_per_cm3": 7.4, "formation_energy_eV_per_atom": -0.298, "band_gap_eV": 0.0, "magnetic_order": "none"}, "structure": {"cell": {"a": 9.135, "c": 4.454}, "sites": [["Ni", "8g", 0.0335, 0.1347, 0.2235], ["Ni", "8g", 0.0764, 0.6119, 0.009], ["Ni", "8g", 0.1657, 0.7211, 0.4963], ["P", "8g", 0.0499, 0.216, 0.731]], "relaxed_in": "BLYP", "starting_structure": "a measured one from the Crystallography Open Database", "before_relaxation": {"space_group": "I-4", "cell": {"a": 8.95, "c": 4.385}, "sites": [["Ni", "8g", 0.031, 0.1349, 0.222], ["Ni", "8g", 0.0783, 0.6132, 0.002], ["Ni", "8g", 0.1677, 0.7201, 0.5], ["P", "8g", 0.0458, 0.2131, 0.73]]}}, "measured": ["Measured at an unlisted temperature: a = 8.950 Å and c = 4.385 Å (Skála and Drábek, Mineralogical Magazine, 2003; COD 9011823). The relaxed volume is 5.8% larger. In the measured cell, the relaxed fractional coordinates put every atom within 0.05 Å of its measured place."], "notes_on_the_results": {"notes": ["Relaxed Ni₃P: space group I-4, 16 atoms in the primitive cell, 11.61 Å³ per atom, 7.40 g/cm³", "Neighbours: Ni1 has 4 P (1 at 2.32, 2 at 2.38 and 1 at 2.42 Å) and 7 Ni at 2.54 to 2.70 Å. Ni2 has 2 P at 2.25 and 2.31 Å and 12 Ni at 2.48 to 2.98 Å. Ni3 has 3 P (1 at 2.26, 1 at 2.30 and 1 at 2.37 Å) and 10 Ni at 2.52 to 2.86 Å. P has 9 Ni at 2.25 to 2.42 Å.", "Formation energy: −0.298 eV per atom, from ferromagnetic fcc Ni (space group Fm-3m) and black P (space group Cmce; measured enthalpies usually start from red P or else from white P, which lies higher).", "Magnetism: no moments. No lower state came from starting with parallel or opposed spins.", "Band gap (BLYP): none, so it is a metal. The density of states at the Fermi level, averaged over about 0.1 eV, is 0.60 per eV per atom."]}, "run_times": {"this_calculation": ["BLYP single point, 7 runs (16 atoms): from 24 s (160 k-points, light settings) to 5.5 min (160 k-points, spin-polarised, light settings) on 4 vCPUs (Intel Xeon), summing to 14 min.", "BLYP single point, 5 runs: from 21 s (16 atoms, 648 k-points) to 4.8 min (32 atoms, 96 k-points, spin-polarised, light settings) on 16 vCPUs, summing to 9.1 min.", "BLYP relaxation (16 atoms, 320 k-points, 6 steps): 39 s on 16 vCPUs (AMD EPYC).", "BLYP single point with band energies (16 atoms, 320 k-points, bands at 193 k-points): 38 s on 16 vCPUs (AMD EPYC).", "Together these used 3.7 vCPU-hours."]}}